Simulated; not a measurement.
{"formula": "Tl2Mn2SnSe6", "space_group": "C2/m", "property": "relaxed structure and formation energy", "method": {"name": "r²SCAN+rVV10", "program": "our DFT code"}, "notes": ["A learned potential took the relaxation's first steps, and DFT finished it. No distortion of lower symmetry was looked for, except any that an order of spins or orbitals brings, so the crystal may be unstable against one.", "The values with spin–orbit coupling rest on a further run, with no atom moved and the spins started along c. All the others leave it out. In our tests on six compounds, our DFT code and VASP differed by 0.01 eV per atom on average in the coupling's effect on the formation energy.", "The hull is built from a list of measured and predicted phases of these elements, in the same method. Most of those were relaxed by a learned potential and then loosely by DFT, which in a few left the potential's cell as it was.", "In our tests the cohesive energies of 22 transition metals missed by 0.4 eV per atom on average, and a compound carries its elements' errors in proportion.", "Without spin–orbit coupling, which lowers free atoms of Tl, Pb, Bi and Po, the cohesive energy is too high.", "The states at the Fermi level are averaged over about 0.1 eV.", "A label such as Se1 counts that element's sites, in the structure's order.", "Our list of phases has no other structure of this formula, so none was compared.", "Without a U, r²SCAN+rVV10 can turn an insulating sulfide or selenide with moments into a metal, as r²SCAN did GaV₄S₈ in our tests, though most such metals had no gap in HSE06 either.", "r²SCAN+rVV10 can give a metal moments that are too large, or that the real one lacks, and can choose the wrong order."], "structure": {"cell": {"a": 6.549, "b": 11.42, "c": 7.85, "beta": 105.08}, "sites": [["Tl", "4g", 0, 0.1602, 0], ["Mn", "4h", 0, 0.3307, 0.5], ["Sn", "2c", 0, 0, 0.5], ["Se", "4i", 0.2868, 0, 0.3068], ["Se", "8j", 0.2368, 0.171, 0.6944]], "relaxed_in": "r²SCAN+rVV10", "before_relaxation": {"source": "a calculated one from the Alexandria database", "space_group": "C2/m", "cell": {"a": 6.625, "b": 11.502, "c": 7.88, "beta": 104.11}, "sites": [["Tl", "4g", 0, 0.154, 0], ["Mn", "4h", 0, 0.3325, 0.5], ["Sn", "2c", 0, 0, 0.5], ["Se", "4i", 0.3174, 0, 0.3155], ["Se", "8j", 0.2357, 0.1836, 0.6873]]}}, "values": {"formation_energy_eV_per_atom": -0.593, "energy_above_hull_meV_per_atom": 30, "cohesive_energy_eV_per_atom": 3.44, "band_gap_eV": 0.0, "states_at_fermi_level_per_eV_per_atom": 0.33, "unenhanced_sommerfeld_coefficient_mJ_per_K2_per_mol_of_atoms": 0.78, "density_g_per_cm3": 6.51, "volume_Å3_per_atom": 25.77, "magnetic_order": "ferromagnetic", "kind_of_order_is_decided_in_this_method": true, "net_moment_μB_per_formula_unit": 8.0, "formation_energy_with_spin_orbit_eV_per_atom": -0.569, "band_gap_with_spin_orbit_eV": 0.0, "states_at_fermi_level_with_spin_orbit_per_eV_per_atom": 0.34, "dimensions_of_bonding": 3, "is_polar": false, "nearest_neighbours_Å": {"Mn–Se": 2.58, "Sn–Se": 2.7, "Tl–Se": 3.18}, "neighbours": {"Tl": "6 Se (2 at 3.18 and 4 at 3.21 Å) and 1 Tl at 3.66 Å", "Mn": "6 Se (2 at 2.58, 2 at 2.61 and 2 at 2.62 Å) [MnSe₆ octahedron, angles 85 to 92°]", "Sn": "6 Se at 2.70 Å [SnSe₆ octahedron, angles 86 to 94°]", "Se1": "2 Mn at 2.62 Å, 1 Sn at 2.70 Å and 2 Tl at 3.21 Å", "Se2": "2 Mn at 2.58 and 2.61 Å, 1 Sn at 2.70 Å and 2 Tl at 3.18 and 3.21 Å"}, "shortest_distances_of_other_pairs_Å": {"Mn–Mn": 3.76, "Mn–Sn": 3.78}, "lowest_mixture_of_other_formulas": [{"formula": "Tl2MnSnSe4", "space_group": "I-42m", "share_of_atoms": 0.727, "formation_energy_eV_per_atom": -0.6, "structure_is_from": "our own calculations"}, {"formula": "MnSe2", "space_group": "P-3m1", "share_of_atoms": 0.273, "formation_energy_eV_per_atom": -0.685, "structure_is_by_analogy": true}], "energy_above_that_mixture_meV_per_atom": 30}, "notes_on_the_results": {"notes": ["Through its 6 Se, Tl shares edges with 3 Tl, 4 Mn and 2 Sn, and corners with 4 Mn and 2 Sn. Through its 6 Se, Mn shares edges with 4 Tl, 3 Mn and 3 Sn, and corners with 4 Tl. Through its 6 Se, Sn shares edges with 4 Tl and 6 Mn, and corners with 4 Tl.", "The formation energy is relative to hcp Tl, antiferromagnetic δ-Mn (lower in r²SCAN+rVV10 than its usual form), grey Sn and trigonal Se.", "The MnSe₂ in the mixture lies 50 meV per atom below a measured form, which is in space group Pa-3 (COD 1010097)."], "on_the_method": {"known_error": "On compounds with a large volume per atom in our tests, it missed measured formation enthalpies by 0.06 eV per atom and volumes by 1.7% on average. Its competing phases and elements may have used any of our builds. Put on one zero, their energies agreed within 0.13 meV per atom in nine of ten, but about one magnetic run in fifty ended in another state."}}, "run_times": {"relaxation_and_ground_state": ["The learned potential PET-OMat, first guess at the structure, which DFT may not use (11 atoms): 9 s on 4 vCPUs (AMD EPYC).", "Our DFT code, r²SCAN+rVV10 single point (11 atoms, 40 k-points, spin-polarised): 31 s on 4 vCPUs (Intel Xeon).", "Our DFT code, r²SCAN+rVV10 single point, 15 runs (spin-polarised, light settings): from 12 s (11 atoms, 180 k-points) to 57 s (22 atoms, 90 k-points) on 16 vCPUs (Intel Xeon), summing to 8.3 min.", "Our DFT code, r²SCAN+rVV10 relaxation, 7 runs (spin-polarised): from 43 s (11 atoms, 180 k-points, 8 steps) to 4.4 min (44 atoms, 128 k-points, 4 steps) on 16 vCPUs (Intel Xeon), summing to 13 min.", "Our DFT code, r²SCAN+rVV10 single point with band energies, 2 runs (11 atoms, 8×8×8 k-mesh, spin-polarised): 23 s (bands at 15 k-points) and 1.7 min (bands at 227 k-points) on 16 vCPUs.", "Our DFT code, r²SCAN+rVV10 single point with density of states (11 atoms, 80 k-points, 640-point k-mesh for the density of states, spin-polarised): 13 s on 16 vCPUs (AMD EPYC).", "Our DFT code, r²SCAN+rVV10+SOC single point with density of states (11 atoms, 80 k-points, 640-point k-mesh for the density of states): 1.8 min on 16 vCPUs (Intel Xeon).", "Together these used 6.8 vCPU-hours."]}}